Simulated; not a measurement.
{"formula": "Ta2Nb3W3", "space_group": "Immm", "property": "plasma frequency and Fermi velocity", "method": {"name": "r²SCAN", "program": "The DFT code and BoltzTraP2 26.3.1", "known_error": "In our tests on 28 metals, its plasma frequencies missed the measured ones by 13% in the median and were mostly too high, most of all in the magnets Fe and FeSn, at 1.7 and 2.6 times the measured."}, "notes": ["BoltzTraP2 interpolated the bands from 1728 irreducible k-points. The sums over the Fermi surface are at 300 K, without spin–orbit coupling. The plasma frequency is Drude's, unscreened. All electrons are taken to have one mean free path λ, which isn't calculated. Correlations that make electrons heavier are left out."], "values": {"plasma_frequency_eV": 6.68, "rms_fermi_velocity_1e5_m_per_s": 6.05, "resistivity_times_mean_free_path_1e-16_ohm_m2": 7.21, "lowest_plasma_frequency_eV": 5.97, "highest_plasma_frequency_eV": 7.55, "resistivity_times_mean_free_path_along_best_axis_1e-16_ohm_m2": 5.66, "resistivity_times_mean_free_path_along_worst_axis_1e-16_ohm_m2": 9.28}, "structure": {"cell": {"a": 3.25, "b": 4.654, "c": 18.121}, "sites": [["Ta", "4i", 0, 0, 0.2467], ["Nb", "2a", 0, 0, 0], ["Nb", "4j", 0.5, 0, 0.3776], ["W", "2c", 0.5, 0.5, 0], ["W", "4j", 0.5, 0, 0.1251]], "relaxed_in": "r²SCAN", "starting_structure": "a calculated one from the Alexandria database"}, "ground_state": {"method": "r²SCAN", "program": "dft", "energy_above_hull_meV_per_atom": 42, "magnetic_order": "none"}, "notes_on_the_results": {"notes": ["The plasma frequency is 7.55 eV along a, 6.43 along b and 5.97 along c, with a root mean square of 6.68. On their own k-mesh, these sums have 0.80 states per eV and atom at the Fermi level.", "The resistivity times λ is 5.66 × 10⁻¹⁶ Ω m² along a, 7.60 along b and 9.28 along c, with a harmonic mean of 7.21."]}, "run_times": {"this_property": ["r²SCAN single point with band energies (8 atoms, 400 k-points, bands at 103 k-points): 20 s on 4 vCPUs (AMD EPYC).", "r²SCAN single point with band energies, 7 runs (8 atoms, 400 k-points): from 14 s (bands at 320 k-points) to 17 s (bands at 864 k-points) on 16 vCPUs (AMD EPYC), summing to 1.8 min.", "BoltzTraP2, band interpolation and Boltzmann transport, 4 runs (8 atoms, 10 bands): from 10 s (103 irreducible k-points) to 29 s (1,728 irreducible k-points) on 4 vCPUs (AMD EPYC), summing to 64 s.", "Together these used 35 vCPU-minutes."]}}